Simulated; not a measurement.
{"formula": "NbNi4", "space_group": "Imma", "property": "plasma frequency and Fermi velocity", "method": {"name": "r²SCAN", "program": "The DFT code and BoltzTraP2 26.3.1", "known_error": "In our tests on 28 metals, its plasma frequencies missed the measured ones by 13% in the median and were mostly too high, most of all in the magnets Fe and FeSn, at 1.7 and 2.6 times the measured."}, "notes": ["BoltzTraP2 interpolated the bands from 711 irreducible k-points. The sums over the Fermi surface are at 300 K, without spin–orbit coupling. The plasma frequency is Drude's, unscreened. All electrons are taken to have one mean free path λ, which isn't calculated. Correlations that make electrons heavier are left out."], "structure": {"cell": {"a": 3.792, "b": 5.061, "c": 12.279}, "sites": [["Nb", "4e", 0, 0.25, 0.3877], ["Ni", "4a", 0, 0, 0], ["Ni", "4e", 0, 0.25, 0.603], ["Ni", "8h", 0, 0.0171, 0.8055]], "relaxed_in": "r²SCAN", "starting_structure": "a calculated one from the Alexandria database"}, "values": {"plasma_frequency_eV": 2.35, "rms_fermi_velocity_1e5_m_per_s": 2.61, "resistivity_times_mean_free_path_1e-16_ohm_m2": 29.2, "lowest_plasma_frequency_eV": 1.53, "highest_plasma_frequency_eV": 2.78, "resistivity_times_mean_free_path_along_best_axis_1e-16_ohm_m2": 21.1, "resistivity_times_mean_free_path_along_worst_axis_1e-16_ohm_m2": 50.5}, "ground_state": {"method": "r²SCAN", "program": "dft", "energy_above_hull_meV_per_atom": 58, "magnetic_order": "none"}, "notes_on_the_results": {"notes": ["The plasma frequency is 2.78 eV along a, 2.54 along b and 1.53 along c, with a root mean square of 2.35. On their own k-mesh, these sums have 0.36 states per eV and atom at the Fermi level.", "The resistivity times λ is 21.1 × 10⁻¹⁶ Ω m² along a, 28.1 along b and 50.5 along c, with a harmonic mean of 29.2."]}, "run_times": {"this_property": ["r²SCAN single point with band energies (10 atoms, 384 k-points, bands at 110 k-points): 25 s on 4 vCPUs (AMD EPYC).", "r²SCAN single point with band energies, 4 runs (10 atoms, 384 k-points): from 13 s (bands at 306 k-points) to 26 s (bands at 711 k-points) on 16 vCPUs (AMD EPYC), summing to 68 s.", "BoltzTraP2, band interpolation and Boltzmann transport, 3 runs (10 atoms, 8 bands): from 4 s (110 irreducible k-points) to 5 s (711 irreducible k-points) on 4 vCPUs (AMD EPYC), summing to 14 s.", "Together these used 21 vCPU-minutes."]}}